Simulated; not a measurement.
{"formula": "Sr2ThS4", "space_group": "Pbam", "property": "spin–orbit splittings at the band edges", "method": {"name": "r²SCAN with spin–orbit coupling", "program": "dft", "known_error": "In our tests on 11 semiconductors with no atom heavier than tellurium, r²SCAN's split-off energies were typically 5% under the measured ones (in Carrier and Wei, arXiv:cond-mat/0403409), while its gaps are usually too narrow, and its spin splittings have had only one test against measurement (Sakano et al., arXiv:1205.3005)."}, "notes": ["The bands, and so the gap, were made self-consistent with spin–orbit coupling, with no atom moved.", "The crystal has an inversion, which with time reversal keeps every level twofold, so no band's spins are split.", "Coordinates of k are in the reciprocal axes of the conventional cell.", "The remaining notes are on the crystal's structure and ground state.", "The gap in r²SCAN+rVV10 is typically 20 to 30% too narrow, by our tests."], "structure": {"cell": {"a": 7.37, "b": 12.213, "c": 4.275}, "sites": [["Sr", "4g", 0.0821, 0.3162, 0], ["Th", "2b", 0, 0, 0.5], ["S", "4g", 0.2378, 0.046, 0], ["S", "4h", 0.1383, 0.7918, 0.5]], "relaxed_in": "r²SCAN+rVV10", "starting_structure": "a calculated one from the Alexandria database"}, "values": {"r²SCAN_gap_without_the_coupling_eV": 2.98, "r²SCAN_gap_with_the_coupling_eV": 2.9, "valence_top_at": "zone-boundary point k = (0, 0, 0.5)", "conduction_bottom_at": "Γ", "valence_spin_splitting_meV": 0, "valence_spin_splitting_coefficient_α_eV_Å": 0, "conduction_spin_splitting_meV": 0, "conduction_spin_splitting_coefficient_α_eV_Å": 0}, "ground_state": {"method": "r²SCAN+rVV10", "program": "dft", "energy_above_hull_meV_per_atom": 37, "magnetic_order": "none"}, "notes_on_the_results": {"notes": ["Without the coupling, neither edge is a threefold level that lies clear of the other bands, so no split-off energy is given."]}, "run_times": {"this_property": ["r²SCAN single point, 2 runs (14 atoms): 19 s (30 k-points) and 23 s (135 k-points) on 4 vCPUs (Intel Xeon).", "r²SCAN single point with band energies (14 atoms, 30 k-points, bands at 67 k-points): 11 s on 16 vCPUs (AMD EPYC).", "r²SCAN single point with band energies, 3 runs (14 atoms, 30 k-points): from 18 s (bands at 5 k-points) to 30 s (bands at 23 k-points) on 4 vCPUs (Intel Xeon), summing to 72 s.", "r²SCAN+SOC single point with band energies (14 atoms, 30 k-points, with a search for the band edges over many further k-points): 31 s on 16 vCPUs (Intel Xeon).", "Together these used 19 vCPU-minutes."]}}